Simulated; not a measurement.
{"formula": "AuIrF6", "space_group": "P-1", "property": "magnetic ground state among collinear orders", "method": {"name": "r²SCAN", "program": "The DFT code, and the DFT code for spin–orbit coupling, in r²SCAN's locally collinear form", "known_error": "On insulators without a U in our tests, it told rightly whether a magnet has a net moment or is an antiferromagnet in 124 of 135, missed measured ordered moments by 0.4 μB on average, and gave an order to 9 of 22 that really have none. Its competing phases and elements may have used one too. Put on one zero, their energies agreed within 0.13 meV per atom in nine of ten, but about one magnetic run in fifty ended in another state."}, "notes": ["The moments are spins alone, and a site's is that within a sphere whose radius is about 0.4 of its atom's shortest bond. That holds only a third to three quarters of a 4d or 5d ion's spin.", "A label such as F1 counts that element's sites, in the structure's order.", "The values with spin–orbit coupling rest on a further run, with no atom moved and the spins started along c. All the others leave it out.", "The magnetic orders were compared without spin–orbit coupling, which is strong on Ir, and can change which is lowest."], "caution": "Some of these results are doubtful; see the notes after them.", "structure": {"cell": {"a": 5.052, "b": 4.972, "c": 5.492, "alpha": 106.83, "beta": 93.1, "gamma": 117.76}, "sites": [["Au", "1a", 0, 0, 0], ["Ir", "1f", 0.5, 0, 0.5], ["F", "2i", 0.14, 0.6125, 0.2839], ["F", "2i", 0.256, 0.1356, 0.7032], ["F", "2i", 0.4382, 0.1946, 0.2529]], "relaxed_in": "r²SCAN", "starting_structure": "a calculated one from the Alexandria database"}, "values": {"magnetic_order": "ferromagnetic", "kind_of_order_is_decided_in_this_method": true, "net_moment_μB_per_formula_unit": 2.0, "magnetisation_T": 0.2, "site_moments_μB": {"Au": 0.48, "Ir": 0.6, "F1": 0.1, "F2": 0.12, "F3": 0.07}, "with_spin_orbit": {"sizes_of_spin_moments_μB": {"Au": 0.46, "Ir": 0.37}, "net_spin_moment_μB_per_formula_unit": 1.47}, "without_it_on_the_same_k_points": {"sizes_of_spin_moments_μB": {"Au": 0.49, "Ir": 0.6}, "net_spin_moment_μB_per_formula_unit": 2.0}, "list_of_orders": [{"order": "parallel spins", "energy_meV_per_magnetic_atom": 0}, {"order": "spins opposed in none of the Au–Ir pairs at 3.63 Å, none at 3.83 Å and all at 4.28 Å", "energy_meV_per_magnetic_atom": 2.7}, {"order": "spins opposed in none of the Au–Ir pairs at 3.63 Å, all at 3.83 Å and none at 4.28 Å", "energy_meV_per_magnetic_atom": 15.8}, {"order": "spins opposed in all of the Au–Ir pairs at 3.63 Å, none at 3.83 Å and none at 4.28 Å", "energy_meV_per_magnetic_atom": 17.3}]}, "ground_state": {"method": "r²SCAN", "program": "The DFT code, and the DFT code for spin–orbit coupling, in r²SCAN's locally collinear form", "energy_above_hull_meV_per_atom": 31}, "notes_on_the_results": {"notes": ["By their coarse meshes of k-points, the list's energies can be several meV off.", "This is the lowest state found from 18 collinear starts. The list's distances and energies, per Au or Ir atom, are from rougher runs with fewer k-points, on the structure relaxed from parallel spins. With the two compared states relaxed and with the full k-points, the best other state lies 2.7 meV per Au or Ir atom higher. The list leaves out further states, from +19.4 up.", "Without a U, the gap in r²SCAN of a compound with moments on an open d shell can be several times too narrow.", "The two runs' gaps are 0.50 eV with the coupling and 0.42 eV without it. The gap with the coupling is given as it stands, so its difference from the ground state's own gap includes the change of PAW data. The spins' common axis was held where it started, and another may be lower in energy.", "With spin–orbit coupling, Ir's spin density can point many ways within each atom, and r²SCAN has no unique form for that. The run with it takes the locally collinear form, which follows the spin's direction at each point. The gap and Ir's spin can depend strongly on that choice, and on the code. The projected form, which is the DFT code's default and takes only the spin along one axis, tends to give narrower gaps, and the multicollinear form wider ones. None is known to be the most accurate.", "The integral of the spin density's size, whatever its direction, is 1.95 μB per formula unit with the coupling and 2.13 without it."]}}